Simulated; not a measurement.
{"material": "Zn₀.₄₃₇₅Cd₀.₅₆₂₅S₀.₇₅Te₀.₂₅/In₀.₄₃₇₅Ga₀.₅₆₂₅As₀.₈₁₂₅Sb₀.₁₈₇₅ on InP(110)", "family": "junctions between semiconductors of different families", "design": {"substrate": "InP", "face": "110", "first": "Zn0.4375Cd0.5625S0.75Te0.25", "second": "In0.4375Ga0.5625As0.8125Sb0.1875"}, "junction": "Zn₀.₄₃₇₅Cd₀.₅₆₂₅S₀.₇₅Te₀.₂₅/In₀.₄₃₇₅Ga₀.₅₆₂₅As₀.₈₁₂₅Sb₀.₁₈₇₅ on InP(110)", "substrate": "InP", "face": "110", "method": "VASP. Each layer is strained to the substrate's lattice and relaxed in r²SCAN+rVV10. Its band edges are HSE06's, plus the shift that spin–orbit coupling gives the valence edge in r²SCAN. A superlattice of the two, relaxed in r²SCAN, lines them up. An alloy's conduction edge is the centre of its lowest unfolded valley. Its valence edge comes from the centre of its cell's three top levels, split again by the standard three-band formula, with its parents' calculated splitting under this strain and the cell's own strength of spin–orbit coupling.", "check_against_measurements": {"summary": "Against 14 measured junctions between families, the barrier for holes missed by 0.38 eV on average and by up to 0.75. Ten have germanium or its tin alloy as one side, six of them from one laboratory, and all ten steps came out too large in size. Only two join a III–V to a II–VI, and both came out about 0.2 eV too small. The other two, with silicon and copper chloride, came out 0.6 eV too small, and silicon-rich layers were left out of these rules after that was seen. Ten were measured on (001), where the offset depends on the interface's make-up, and all were calculated on (110). Barriers for electrons missed by 0.34 on average, their changes were no better than predicting none, and the gaps weren't scored.", "properties": {"barrier for holes": {"bar": "missed, with values 0.38 eV off on average against a bar of 0.34, though its error in a change is 0.17 where predicting no change has 0.49", "least_change_taken_as_resolved": "0.65 eV"}}, "failed": {"barrier for electrons": "an error in a change of 0.34 eV, against a bar of 0.17 and 0.33 for predicting no change"}}, "limits": "The atoms are at rest and the interfaces abrupt. Each layer is taken as coherent and uniform, whether or not it could be grown so. This method's gaps are mostly too small, by up to about 0.3 eV in cubic III–V compounds, 0.5 in cubic II–VI ones and 0.9 in ZnO, so it can close a narrow gap that is really open. Real interfaces between families mix and dope each other, which is left out. Against the centre of the top levels in cells of 256 atoms, in r²SCAN without spin–orbit coupling, an alloy's valence edge was mostly within 0.04 eV, but up to 0.12 too low in alloys of very unlike anions, whose highest, partly localised level lay up to 0.18 above it. The small cell also mixes the valleys, so the conduction edge can lie 0.3 eV above the cell's lowest level, and is then uncertain by about 0.1.", "definition": "A barrier is the step in energy that a carrier meets in passing from the first layer into the second, as the mean of the superlattice's two interfaces. For electrons it is the second layer's conduction edge less the first's, and for holes the first layer's valence edge less the second's.", "barriers_eV": {"HSE06": {"electrons": -0.143, "holes": -0.903}, "HSE06 with spin–orbit coupling": {"electrons": -0.143, "holes": -0.928}}, "alignment_as_calculated": "of type I, with both carriers in the second layer, though its smaller barrier is near enough to zero for the method's error to change the type", "first_layer": {"material": "Zn0.4375Cd0.5625S0.75Te0.25", "cell": "one special quasirandom structure of 32 atoms", "unstrained_a_by_Vegards_law_A": 5.819, "mean_strain_in_plane_percent": 1.13, "strain_along_growth_axis_percent": -1.32, "mean_tensile_stress_in_plane_GPa": 1.3, "mean_bond_lengths_A": {"Cd–S": 2.56, "Cd–Te": 2.776, "Zn–S": 2.381, "Zn–Te": 2.615}, "band_gap_eV": {"HSE06": 1.699, "HSE06 with spin–orbit coupling": 1.593}, "HSE06_valleys_above_conduction_edge_eV": {"Γ": [0.0], "L": [1.46, 1.48, 1.7, 1.64], "X": [1.88, 1.89, 1.75], "Δ": [2.0, 2.01, 1.88]}, "splitting_of_top_two_valence_bands_from_its_parents_under_this_strain_eV": 0.074, "small_cells_own_highest_level_above_the_valence_edge_eV": 0.273, "structure_before_relaxing": {"cell_A": [[8.323, 0.0, 0.0], [0.0, 11.77, 0.0], [0.0, 0.0, 8.174]], "symbols": ["Cd", "S", "Zn", "S", "Cd", "S", "Cd", "S", "Cd", "S", "Zn", "S", "Cd", "S", "Zn", "S", "Zn", "Te", "Cd", "S", "Zn", "S", "Cd", "Te", "Zn", "S", "Zn", "Te", "Cd", "S", "Cd", "Te"], "positions_A": [[0.0, 0.0, 1.022], [0.0, 1.471, 3.065], [2.081, 2.942, 3.065], [2.081, 4.414, 1.022], [0.0, 0.0, 5.109], [0.0, 1.471, 7.152], [2.081, 2.942, 7.152], [2.081, 4.414, 5.109], [0.0, 5.885, 1.022], [0.0, 7.356, 3.065], [2.081, 8.828, 3.065], [2.081, 10.299, 1.022], [0.0, 5.885, 5.109], [0.0, 7.356, 7.152], [2.081, 8.828, 7.152], [2.081, 10.299, 5.109], [4.161, 0.0, 1.022], [4.161, 1.471, 3.065], [6.242, 2.942, 3.065], [6.242, 4.414, 1.022], [4.161, 0.0, 5.109], [4.161, 1.471, 7.152], [6.242, 2.942, 7.152], [6.242, 4.414, 5.109], [4.161, 5.885, 1.022], [4.161, 7.356, 3.065], [6.242, 8.828, 3.065], [6.242, 10.299, 1.022], [4.161, 5.885, 5.109], [4.161, 7.356, 7.152], [6.242, 8.828, 7.152], [6.242, 10.299, 5.109]]}, "structure_after_relaxing": {"cell_A": [[8.323, 0.0, 0.0], [0.0, 11.77, 0.0], [0.0, 0.0, 8.121]], "symbols": ["Cd", "S", "Zn", "S", "Cd", "S", "Cd", "S", "Cd", "S", "Zn", "S", "Cd", "S", "Zn", "S", "Zn", "Te", "Cd", "S", "Zn", "S", "Cd", "Te", "Zn", "S", "Zn", "Te", "Cd", "S", "Cd", "Te"], "positions_A": [[0.236, 0.021, 1.041], [0.181, 1.632, 3.013], [2.002, 3.109, 3.018], [2.178, 4.487, 1.123], [0.201, 0.041, 5.046], [0.049, 1.524, 7.13], [2.118, 3.011, 7.137], [2.074, 4.375, 4.974], [0.03, 5.906, 1.057], [0.08, 7.608, 2.99], [2.157, 8.864, 3.004], [2.176, 10.151, 0.993], [0.218, 6.095, 5.02], [0.232, 7.439, 7.151], [2.128, 8.821, 7.152], [2.17, 10.112, 5.104], [3.957, -0.119, 0.89], [3.978, 1.388, 3.038], [6.307, 2.912, 2.885], [6.099, 4.618, 0.982], [3.963, -0.129, 5.207], [4.025, 1.262, 7.12], [6.129, 2.756, 7.282], [6.265, 4.518, 5.134], [4.079, 5.921, 1.066], [4.11, 7.451, 2.9], [6.209, 8.632, 3.006], [6.198, 10.317, 1.045], [3.971, 6.05, 5.021], [3.946, 7.295, 7.25], [6.221, 8.456, 7.125], [6.183, 10.258, 5.028]]}}, "second_layer": {"material": "In0.4375Ga0.5625As0.8125Sb0.1875", "cell": "one special quasirandom structure of 32 atoms", "unstrained_a_by_Vegards_law_A": 5.926, "mean_strain_in_plane_percent": -0.69, "strain_along_growth_axis_percent": 0.4, "mean_tensile_stress_in_plane_GPa": -1.0, "mean_bond_lengths_A": {"Ga–As": 2.471, "Ga–Sb": 2.609, "In–As": 2.621, "In–Sb": 2.749}, "band_gap_eV": {"HSE06": 0.653, "HSE06 with spin–orbit coupling": 0.523}, "HSE06_valleys_above_conduction_edge_eV": {"Γ": [0.0], "L": [0.78, 0.83, 0.65, 0.71], "X": [1.27, 1.26, 1.07], "Δ": [1.26, 1.27, 1.09]}, "splitting_of_top_two_valence_bands_from_its_parents_under_this_strain_eV": 0.052, "small_cells_own_highest_level_above_the_valence_edge_eV": 0.021, "structure_before_relaxing": {"cell_A": [[8.323, 0.0, 0.0], [0.0, 11.77, 0.0], [0.0, 0.0, 8.416]], "symbols": ["In", "As", "In", "As", "Ga", "As", "In", "As", "Ga", "As", "Ga", "As", "Ga", "As", "In", "As", "In", "Sb", "Ga", "Sb", "In", "As", "Ga", "As", "In", "Sb", "Ga", "As", "Ga", "As", "Ga", "As"], "positions_A": [[0.0, 0.0, 1.052], [0.0, 1.471, 3.156], [2.081, 2.942, 3.156], [2.081, 4.414, 1.052], [0.0, 0.0, 5.26], [0.0, 1.471, 7.364], [2.081, 2.942, 7.364], [2.081, 4.414, 5.26], [0.0, 5.885, 1.052], [0.0, 7.356, 3.156], [2.081, 8.828, 3.156], [2.081, 10.299, 1.052], [0.0, 5.885, 5.26], [0.0, 7.356, 7.364], [2.081, 8.828, 7.364], [2.081, 10.299, 5.26], [4.161, 0.0, 1.052], [4.161, 1.471, 3.156], [6.242, 2.942, 3.156], [6.242, 4.414, 1.052], [4.161, 0.0, 5.26], [4.161, 1.471, 7.364], [6.242, 2.942, 7.364], [6.242, 4.414, 5.26], [4.161, 5.885, 1.052], [4.161, 7.356, 3.156], [6.242, 8.828, 3.156], [6.242, 10.299, 1.052], [4.161, 5.885, 5.26], [4.161, 7.356, 7.364], [6.242, 8.828, 7.364], [6.242, 10.299, 5.26]]}, "structure_after_relaxing": {"cell_A": [[8.323, 0.0, 0.0], [0.0, 11.77, 0.0], [0.0, 0.0, 8.414]], "symbols": ["In", "As", "In", "As", "Ga", "As", "In", "As", "Ga", "As", "Ga", "As", "Ga", "As", "In", "As", "In", "Sb", "Ga", "Sb", "In", "As", "Ga", "As", "In", "Sb", "Ga", "As", "Ga", "As", "Ga", "As"], "positions_A": [[-0.053, 0.012, 1.057], [-0.087, 1.445, 3.288], [1.949, 3.094, 3.199], [1.934, 4.524, 1.016], [-0.045, -0.028, 5.26], [-0.077, 1.411, 7.237], [2.031, 2.97, 7.321], [2.066, 4.636, 5.303], [0.013, 6.008, 1.051], [0.003, 7.352, 3.171], [1.955, 8.879, 3.2], [2.045, 10.214, 1.123], [-0.033, 5.94, 5.27], [-0.084, 7.274, 7.351], [2.036, 8.789, 7.32], [1.934, 10.315, 5.192], [4.219, -0.104, 0.98], [4.229, 1.557, 3.166], [6.36, 2.993, 3.303], [6.368, 4.315, 1.046], [4.19, -0.131, 5.317], [4.238, 1.521, 7.337], [6.293, 2.886, 7.242], [6.284, 4.44, 5.292], [4.125, 5.914, 0.971], [4.157, 7.454, 3.26], [6.366, 8.84, 3.176], [6.288, 10.075, 1.016], [4.221, 5.86, 5.323], [4.263, 7.386, 7.237], [6.306, 8.755, 7.321], [6.378, 10.183, 5.276]]}}, "superlattice_before_relaxing": {"cell_A": [[8.323, 0.0, 0.0], [0.0, 11.77, 0.0], [0.0, 0.0, 33.069]], "symbols": ["Cd", "S", "Zn", "S", "Cd", "S", "Cd", "S", "Cd", "S", "Zn", "S", "Cd", "S", "Zn", "S", "Zn", "Te", "Cd", "S", "Zn", "S", "Cd", "Te", "Zn", "S", "Zn", "Te", "Cd", "S", "Cd", "Te", "Cd", "S", "Zn", "S", "Cd", "S", "Cd", "S", "Cd", "S", "Zn", "S", "Cd", "S", "Zn", "S", "Zn", "Te", "Cd", "S", "Zn", "S", "Cd", "Te", "Zn", "S", "Zn", "Te", "Cd", "S", "Cd", "Te", "In", "As", "In", "As", "Ga", "As", "In", "As", "Ga", "As", "Ga", "As", "Ga", "As", "In", "As", "In", "Sb", "Ga", "Sb", "In", "As", "Ga", "As", "In", "Sb", "Ga", "As", "Ga", "As", "Ga", "As", "In", "As", "In", "As", "Ga", "As", "In", "As", "Ga", "As", "Ga", "As", "Ga", "As", "In", "As", "In", "Sb", "Ga", "Sb", "In", "As", "Ga", "As", "In", "Sb", "Ga", "As", "Ga", "As", "Ga", "As"], "positions_A": [[0.236, 0.021, 1.041], [0.181, 1.632, 3.013], [2.002, 3.109, 3.018], [2.178, 4.487, 1.123], [0.201, 0.041, 5.046], [0.049, 1.524, 7.13], [2.118, 3.011, 7.137], [2.074, 4.375, 4.974], [0.03, 5.906, 1.057], [0.08, 7.608, 2.99], [2.157, 8.864, 3.004], [2.176, 10.151, 0.993], [0.218, 6.095, 5.02], [0.232, 7.439, 7.151], [2.128, 8.821, 7.152], [2.17, 10.112, 5.104], [3.957, 11.651, 0.89], [3.978, 1.388, 3.038], [6.307, 2.912, 2.885], [6.099, 4.618, 0.982], [3.963, 11.641, 5.207], [4.025, 1.262, 7.12], [6.129, 2.756, 7.282], [6.265, 4.518, 5.134], [4.079, 5.921, 1.066], [4.11, 7.451, 2.9], [6.209, 8.632, 3.006], [6.198, 10.317, 1.045], [3.971, 6.05, 5.021], [3.946, 7.295, 7.25], [6.221, 8.456, 7.125], [6.183, 10.258, 5.028], [0.236, 0.021, 9.162], [0.181, 1.632, 11.134], [2.002, 3.109, 11.138], [2.178, 4.487, 9.244], [0.201, 0.041, 13.167], [0.049, 1.524, 15.25], [2.118, 3.011, 15.258], [2.074, 4.375, 13.094], [0.03, 5.906, 9.177], [0.08, 7.608, 11.111], [2.157, 8.864, 11.125], [2.176, 10.151, 9.114], [0.218, 6.095, 13.141], [0.232, 7.439, 15.272], [2.128, 8.821, 15.273], [2.17, 10.112, 13.224], [3.957, 11.651, 9.011], [3.978, 1.388, 11.159], [6.307, 2.912, 11.006], [6.099, 4.618, 9.103], [3.963, 11.641, 13.328], [4.025, 1.262, 15.241], [6.129, 2.756, 15.403], [6.265, 4.518, 13.255], [4.079, 5.921, 9.187], [4.11, 7.451, 11.021], [6.209, 8.632, 11.127], [6.198, 10.317, 9.166], [3.971, 6.05, 13.142], [3.946, 7.295, 15.371], [6.221, 8.456, 15.246], [6.183, 10.258, 13.149], [8.269, 0.012, 17.299], [8.236, 1.445, 19.529], [1.949, 3.094, 19.441], [1.934, 4.524, 17.257], [8.277, 11.742, 21.501], [8.246, 1.411, 23.478], [2.031, 2.97, 23.563], [2.066, 4.636, 21.544], [0.013, 6.008, 17.293], [0.003, 7.352, 19.413], [1.955, 8.879, 19.442], [2.045, 10.214, 17.364], [8.29, 5.94, 21.511], [8.239, 7.274, 23.592], [2.036, 8.789, 23.562], [1.934, 10.315, 21.434], [4.219, 11.666, 17.222], [4.229, 1.557, 19.408], [6.36, 2.993, 19.545], [6.368, 4.315, 17.288], [4.19, 11.639, 21.558], [4.238, 1.521, 23.579], [6.293, 2.886, 23.484], [6.284, 4.44, 21.534], [4.125, 5.914, 17.213], [4.157, 7.454, 19.502], [6.366, 8.84, 19.417], [6.288, 10.075, 17.258], [4.221, 5.86, 21.565], [4.263, 7.386, 23.478], [6.306, 8.755, 23.563], [6.378, 10.183, 21.517], [8.269, 0.012, 25.713], [8.236, 1.445, 27.943], [1.949, 3.094, 27.854], [1.934, 4.524, 25.671], [8.277, 11.742, 29.915], [8.246, 1.411, 31.892], [2.031, 2.97, 31.976], [2.066, 4.636, 29.958], [0.013, 6.008, 25.707], [0.003, 7.352, 27.827], [1.955, 8.879, 27.856], [2.045, 10.214, 25.778], [8.29, 5.94, 29.925], [8.239, 7.274, 32.006], [2.036, 8.789, 31.975], [1.934, 10.315, 29.847], [4.219, 11.666, 25.635], [4.229, 1.557, 27.821], [6.36, 2.993, 27.959], [6.368, 4.315, 25.701], [4.19, 11.639, 29.972], [4.238, 1.521, 31.993], [6.293, 2.886, 31.898], [6.284, 4.44, 29.948], [4.125, 5.914, 25.626], [4.157, 7.454, 27.916], [6.366, 8.84, 27.831], [6.288, 10.075, 25.672], [4.221, 5.86, 29.978], [4.263, 7.386, 31.892], [6.306, 8.755, 31.977], [6.378, 10.183, 29.931]]}, "superlattice_after_relaxing": {"cell_A": [[8.323, 0.0, 0.0], [0.0, 11.77, 0.0], [0.0, 0.0, 33.069]], "symbols": ["Cd", "S", "Zn", "S", "Cd", "S", "Cd", "S", "Cd", "S", "Zn", "S", "Cd", "S", "Zn", "S", "Zn", "Te", "Cd", "S", "Zn", "S", "Cd", "Te", "Zn", "S", "Zn", "Te", "Cd", "S", "Cd", "Te", "Cd", "S", "Zn", "S", "Cd", "S", "Cd", "S", "Cd", "S", "Zn", "S", "Cd", "S", "Zn", "S", "Zn", "Te", "Cd", "S", "Zn", "S", "Cd", "Te", "Zn", "S", "Zn", "Te", "Cd", "S", "Cd", "Te", "In", "As", "In", "As", "Ga", "As", "In", "As", "Ga", "As", "Ga", "As", "Ga", "As", "In", "As", "In", "Sb", "Ga", "Sb", "In", "As", "Ga", "As", "In", "Sb", "Ga", "As", "Ga", "As", "Ga", "As", "In", "As", "In", "As", "Ga", "As", "In", "As", "Ga", "As", "Ga", "As", "Ga", "As", "In", "As", "In", "Sb", "Ga", "Sb", "In", "As", "Ga", "As", "In", "Sb", "Ga", "As", "Ga", "As", "Ga", "As"], "positions_A": [[0.179, 0.025, 0.956], [0.217, 1.527, 3.015], [2.02, 3.027, 2.992], [2.185, 4.458, 1.118], [0.213, -0.073, 5.03], [0.055, 1.421, 7.097], [2.126, 2.903, 7.093], [2.082, 4.294, 4.948], [-0.004, 5.855, 0.965], [0.097, 7.514, 2.947], [2.167, 8.793, 2.997], [2.182, 10.183, 1.051], [0.226, 6.017, 4.993], [0.229, 7.345, 7.134], [2.133, 8.711, 7.131], [2.183, 10.006, 5.097], [4.016, 11.671, 0.908], [3.991, 1.305, 3.099], [6.336, 2.757, 2.801], [6.138, 4.405, 0.85], [3.971, 11.532, 5.215], [4.045, 1.159, 7.11], [6.141, 2.673, 7.188], [6.284, 4.423, 5.022], [4.17, 5.851, 0.979], [4.119, 7.348, 2.859], [6.22, 8.508, 2.898], [6.193, 10.176, 0.888], [3.989, 5.956, 4.986], [3.966, 7.209, 7.203], [6.231, 8.4, 7.057], [6.19, 10.159, 4.913], [0.224, -0.076, 9.131], [0.177, 1.544, 11.099], [2.0, 3.025, 11.092], [2.179, 4.39, 9.19], [0.189, -0.122, 13.057], [0.069, 1.258, 15.212], [2.057, 2.887, 15.187], [2.051, 4.295, 13.039], [0.025, 5.807, 9.163], [0.078, 7.472, 11.131], [2.15, 8.738, 11.064], [2.17, 10.052, 9.078], [0.181, 6.0, 13.216], [0.181, 7.362, 15.384], [2.066, 8.806, 15.252], [2.151, 9.985, 13.134], [3.961, 11.545, 8.994], [3.973, 1.295, 11.118], [6.3, 2.825, 10.943], [6.102, 4.514, 9.027], [3.956, 11.491, 13.237], [4.037, 1.17, 15.094], [6.195, 2.555, 15.309], [6.249, 4.405, 13.208], [4.085, 5.817, 9.123], [4.108, 7.336, 10.956], [6.212, 8.5, 11.117], [6.198, 10.2, 9.158], [3.968, 5.95, 13.086], [3.972, 7.398, 15.196], [6.248, 8.605, 15.484], [6.178, 10.117, 13.158], [8.349, 0.023, 17.434], [8.237, 1.581, 19.57], [1.958, 3.209, 19.485], [1.94, 4.512, 17.228], [8.281, 11.859, 21.539], [8.249, 1.525, 23.522], [2.04, 3.074, 23.614], [2.071, 4.734, 21.594], [0.105, 6.071, 17.36], [0.01, 7.436, 19.469], [1.957, 8.956, 19.469], [2.024, 10.142, 17.306], [8.294, 6.028, 21.556], [8.242, 7.388, 23.613], [2.039, 8.908, 23.581], [1.943, 10.433, 21.44], [4.133, 11.633, 17.294], [4.246, 1.695, 19.35], [6.369, 3.167, 19.581], [6.386, 4.449, 17.315], [4.197, 11.775, 21.525], [4.238, 1.617, 23.588], [6.287, 2.989, 23.549], [6.279, 4.538, 21.61], [4.071, 5.948, 17.286], [4.169, 7.553, 19.539], [6.379, 8.952, 19.563], [6.293, 10.218, 17.49], [4.22, 5.963, 21.608], [4.256, 7.486, 23.526], [6.297, 8.855, 23.62], [6.376, 10.302, 21.617], [8.265, 0.112, 25.744], [8.223, 1.528, 27.981], [1.934, 3.175, 27.9], [1.929, 4.624, 25.724], [8.26, 11.901, 30.013], [8.221, 1.609, 31.98], [2.085, 3.05, 32.008], [2.054, 4.722, 29.999], [0.017, 6.117, 25.716], [-0.002, 7.462, 27.82], [1.943, 9.004, 27.909], [2.037, 10.317, 25.814], [8.284, 6.036, 29.89], [8.23, 7.355, 31.919], [2.087, 8.78, 31.942], [1.93, 10.451, 29.925], [4.207, 11.768, 25.653], [4.222, 1.655, 27.847], [6.356, 3.085, 28.01], [6.364, 4.428, 25.761], [4.178, 11.797, 30.045], [4.222, 1.549, 32.172], [6.202, 3.027, 31.976], [6.258, 4.537, 29.988], [4.114, 6.025, 25.689], [4.147, 7.575, 27.98], [6.361, 8.957, 27.828], [6.278, 10.186, 25.695], [4.194, 5.95, 30.023], [4.254, 7.293, 32.051], [6.242, 8.722, 31.765], [6.35, 10.316, 29.894]]}, "run_times": ["r²SCAN+rVV10 relaxation of a strained layer in VASP, 2 runs (32 atoms): 2,040 to 2,079 s each on 16 vCPUs (AMD EPYC).", "r²SCAN and HSE06 levels of a strained layer in VASP, 2 runs (32 atoms): 2,137 to 2,637 s each on 16 vCPUs (AMD EPYC).", "r²SCAN levels of a strained layer, without and with spin–orbit coupling, in VASP, 2 runs (32 atoms): 910 to 931 s each on 16 vCPUs (AMD EPYC, Intel Xeon).", "r²SCAN relaxation of the superlattice in VASP (128 atoms): 3,940 s on 60 vCPUs (AMD EPYC)."]}